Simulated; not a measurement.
{"formula": "CaZrTeO6", "space_group": "P-31c", "property": "band gap under pressure", "method": {"name": "r²SCAN, from cells of slightly less and more volume with the shape and atoms relaxed, at 0 K", "program": "dft", "known_error": "In our tests of r²SCAN on nine mostly stiff crystals without moments, the gap's dE/d ln V was on average 1.0 eV from the measured one and its dE/dP 7 meV per GPa, though a soft crystal's error per GPa can be many times that."}, "notes": ["The slopes leave out spin–orbit coupling, which can change them.", "The remaining notes are on the crystal's structure and ground state.", "The crystal lies 43 meV per atom above another structure of this formula, one from our own calculations in space group Pna2_1.", "The gap in r²SCAN is typically 20 to 30% too narrow, by our tests."], "values": {"gap_slope_with_pressure_meV_per_GPa": 42.0, "gap_slope_with_log_volume_eV": -3.79, "least_direct_gap_slope_with_log_volume_eV": -3.28, "hydrostatic_bulk_modulus_GPa": 90.2}, "structure": {"cell": {"a": 5.378, "c": 9.818}, "sites": [["Ca", "2b", 0, 0, 0], ["Zr", "2c", "1/3", "2/3", 0.25], ["Te", "2d", "2/3", "1/3", 0.25], ["O", "12i", 0.0247, 0.3799, 0.6407]], "relaxed_in": "r²SCAN", "starting_structure": "a calculated one from the Alexandria database"}, "ground_state": {"method": "r²SCAN", "program": "dft", "energy_above_hull_meV_per_atom": 43, "band_gap_eV": 3.83, "band_gap_with_spin_orbit_eV": 3.84, "magnetic_order": "none"}, "notes_on_the_results": {"notes": ["With 2% less and more volume (steps of 0.02 in ln V), and the shape and atoms relaxed, the pressure changes by +1.90 and −1.71 GPa, which is a bulk modulus of 90.2 GPa. Each 1% of volume changes a by 0.14% and c by 0.73%.", "The r²SCAN gap changes by +77 meV when squeezed and by −75 meV when stretched, so dE/d ln V is −3.79 eV and dE/dP is 42.0 meV per GPa.", "The least direct gap changes by +66 meV when squeezed and by −65 meV when stretched, so its dE/d ln V is −3.28 eV and its dE/dP is 36.3 meV per GPa."]}, "run_times": {"this_property": ["r²SCAN relaxation in a fixed cell, 5 runs (18 atoms, 196 k-points): from 9 s (1 step) to 17 s (3 steps) on 16 vCPUs (AMD EPYC), summing to 57 s.", "r²SCAN single point with band energies, 3 runs (18 atoms, 48 k-points, bands at 31 k-points): 15 to 16 s each on 4 vCPUs (AMD EPYC), summing to 46 s.", "Together these used 18 vCPU-minutes."]}}